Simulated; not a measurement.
{"series": "A molecule breaks one of a surface atom's bonds (the etchant: H₂O; the proton's relay: none; the surface: Si₀.₅Ge₀.₅(100), with OH on each dimer's Si and H on its Ge, on alternate sides of the row; the site: 2; the atom's end groups: (OH); the atom's bonds to the solid: 3; the kind of bond: one to the solid)", "what_changes": "the bond", "about": "These values are gathered from the members' own records, and the series may have further members that aren't given here. A pair of members is compared in the methods that have both. The methods disagree on it if two put it in opposite orders, each by more than any stated margin, and it's otherwise too close to tell if one is within that margin. Signs are counted likewise. A percentage is null where the mean size is within the margin. Agreement between methods doesn't show that they're right.", "quantities": [{"quantity": "the barrier from the lowest earlier minimum on the surface to the saddle, in eV", "methods_and_checks": ["Plane-wave PAW DFT on slabs in VASP 6.6.1, with no zero-point terms. A learned potential proposed the structures, r²SCAN+rVV10 converged them, and any other method is a single point on those. Where 17 saddles from the same search were set against experiments, mostly for small molecules on silicon and metals, r²SCAN+rVV10's energy from the gas was off by 0.38 eV on average (70% of their mean size), and too low in 16. Against seven measured activation energies of eliminations from silanes, halodisilanes and germanes in the gas, r²SCAN+rVV10 with zero-point terms was off by 0.18 eV on average (8%), and missed our mark on the changes between like reactions (0.28 eV off, or about 100% of their mean size). On those molecules ωB97M-V (7%) and CCSD(T) (5%) met our marks. The highest step of one atom's removal didn't predict the measured activation energies of eight whole etches of Si and SiO₂, and missed our mark. Three of those, all by halogens or their atoms, had a stage for which no path to a stable product was found, and the other five were off by 0.8 eV on average (about 80%). These checks, and any counts of repeated searches, are from calculations in our DFT code, another code. The quickest 26 of 28 steps that were searched afresh in both codes had the same sort of outcome, though in one a search found only a part of the path. Their r²SCAN+rVV10 barriers and other energies differed by a mean 0.018 eV (under 2%), and by at most 0.05 eV but for two reaction energies (0.13 and 0.28 eV), whose searches probably found different products. The other 2 weren't compared. RPBE has no dispersion term, so can put a state that dispersion binds, as it does a large adsorbed molecule, far too high. The methods' agreement is therefore also counted without it. A value “on a cluster” is a hybrid's on the slab, corrected to the named method on a cluster that is cut from it, and so isn't independent of that hybrid's."], "members": [{"member": "to *Ge (a back bond)", "note": "Its own record lists a doubt.", "r²SCAN+rVV10": 1.54, "HSE06-D3(BJ)": 1.61, "rev-vdW-DF2": 1.48, "RPBE": 1.65, "ωB97M-V on a cluster": 1.6}, {"member": "to *GeH (a dimer bond)", "note": "Its own record lists a doubt.", "r²SCAN+rVV10": 1.36, "HSE06-D3(BJ)": 1.4, "rev-vdW-DF2": 1.32, "RPBE": 1.51, "ωB97M-V on a cluster": 1.4}, {"member": "to *Si (a back bond)", "note": "Its own record lists a doubt.", "r²SCAN+rVV10": 1.68, "HSE06-D3(BJ)": 1.7, "rev-vdW-DF2": 1.64, "RPBE": 1.77, "ωB97M-V on a cluster": 1.71}], "agreement": {"margin": 0.03, "all methods but RPBE and ωB97M-V on a cluster": {"on_each_member's_sign": {"agree": 3, "disagree": 0}, "on_each_pair's_order": {"agree": 3, "disagree": 0}}, "all methods": {"on_each_member's_sign": {"agree": 3, "disagree": 0}, "on_each_pair's_order": {"agree": 3, "disagree": 0}}, "HSE06-D3(BJ) against r²SCAN+rVV10": {"on_each_member's_sign": {"agree": 3, "disagree": 0}, "on_each_pair's_order": {"agree": 3, "disagree": 0}, "mean_difference": 0.0433, "mean_absolute_difference_as_percent_of_the_mean_size": 2.8, "mean_absolute_difference_in_changes_between_members_as_percent_of_their_mean_size": 15.6}, "rev-vdW-DF2 against r²SCAN+rVV10": {"on_each_member's_sign": {"agree": 3, "disagree": 0}, "on_each_pair's_order": {"agree": 3, "disagree": 0}, "mean_difference": -0.0467, "mean_absolute_difference_as_percent_of_the_mean_size": 3.1, "mean_absolute_difference_in_changes_between_members_as_percent_of_their_mean_size": 6.3}, "RPBE against r²SCAN+rVV10": {"on_each_member's_sign": {"agree": 3, "disagree": 0}, "on_each_pair's_order": {"agree": 3, "disagree": 0}, "mean_difference": 0.117, "mean_absolute_difference_as_percent_of_the_mean_size": 7.6, "mean_absolute_difference_in_changes_between_members_as_percent_of_their_mean_size": 18.7}, "ωB97M-V on a cluster against r²SCAN+rVV10": {"on_each_member's_sign": {"agree": 3, "disagree": 0}, "on_each_pair's_order": {"agree": 3, "disagree": 0}, "mean_difference": 0.0433, "mean_absolute_difference_as_percent_of_the_mean_size": 2.8, "mean_absolute_difference_in_changes_between_members_as_percent_of_their_mean_size": 9.4}}}, {"quantity": "the largest rise on the whole way from the reactants to the products, any desorption included, in eV", "methods_and_checks": ["Plane-wave PAW DFT on slabs in VASP 6.6.1, with no zero-point terms. A learned potential proposed the structures, r²SCAN+rVV10 converged them, and any other method is a single point on those. Where 17 saddles from the same search were set against experiments, mostly for small molecules on silicon and metals, r²SCAN+rVV10's energy from the gas was off by 0.38 eV on average (70% of their mean size), and too low in 16. Against seven measured activation energies of eliminations from silanes, halodisilanes and germanes in the gas, r²SCAN+rVV10 with zero-point terms was off by 0.18 eV on average (8%), and missed our mark on the changes between like reactions (0.28 eV off, or about 100% of their mean size). On those molecules ωB97M-V (7%) and CCSD(T) (5%) met our marks. The highest step of one atom's removal didn't predict the measured activation energies of eight whole etches of Si and SiO₂, and missed our mark. Three of those, all by halogens or their atoms, had a stage for which no path to a stable product was found, and the other five were off by 0.8 eV on average (about 80%). These checks, and any counts of repeated searches, are from calculations in our DFT code, another code. The quickest 26 of 28 steps that were searched afresh in both codes had the same sort of outcome, though in one a search found only a part of the path. Their r²SCAN+rVV10 barriers and other energies differed by a mean 0.018 eV (under 2%), and by at most 0.05 eV but for two reaction energies (0.13 and 0.28 eV), whose searches probably found different products. The other 2 weren't compared. RPBE has no dispersion term, so can put a state that dispersion binds, as it does a large adsorbed molecule, far too high. The methods' agreement is therefore also counted without it. A value “on a cluster” is a hybrid's on the slab, corrected to the named method on a cluster that is cut from it, and so isn't independent of that hybrid's."], "members": [{"member": "to *Ge (a back bond)", "note": "Its own record lists a doubt.", "r²SCAN+rVV10": 1.54, "HSE06-D3(BJ)": 1.61, "rev-vdW-DF2": 1.48, "RPBE": 1.65, "ωB97M-V on a cluster": 1.6}, {"member": "to *GeH (a dimer bond)", "note": "Its own record lists a doubt.", "r²SCAN+rVV10": 1.36, "HSE06-D3(BJ)": 1.4, "rev-vdW-DF2": 1.32, "RPBE": 1.51, "ωB97M-V on a cluster": 1.4}, {"member": "to *Si (a back bond)", "note": "Its own record lists a doubt.", "r²SCAN+rVV10": 1.68, "HSE06-D3(BJ)": 1.7, "rev-vdW-DF2": 1.64, "RPBE": 1.77, "ωB97M-V on a cluster": 1.71}], "agreement": {"margin": 0.03, "all methods but RPBE and ωB97M-V on a cluster": {"on_each_member's_sign": {"agree": 3, "disagree": 0}, "on_each_pair's_order": {"agree": 3, "disagree": 0}}, "all methods": {"on_each_member's_sign": {"agree": 3, "disagree": 0}, "on_each_pair's_order": {"agree": 3, "disagree": 0}}, "HSE06-D3(BJ) against r²SCAN+rVV10": {"on_each_member's_sign": {"agree": 3, "disagree": 0}, "on_each_pair's_order": {"agree": 3, "disagree": 0}, "mean_difference": 0.0433, "mean_absolute_difference_as_percent_of_the_mean_size": 2.8, "mean_absolute_difference_in_changes_between_members_as_percent_of_their_mean_size": 15.6}, "rev-vdW-DF2 against r²SCAN+rVV10": {"on_each_member's_sign": {"agree": 3, "disagree": 0}, "on_each_pair's_order": {"agree": 3, "disagree": 0}, "mean_difference": -0.0467, "mean_absolute_difference_as_percent_of_the_mean_size": 3.1, "mean_absolute_difference_in_changes_between_members_as_percent_of_their_mean_size": 6.3}, "RPBE against r²SCAN+rVV10": {"on_each_member's_sign": {"agree": 3, "disagree": 0}, "on_each_pair's_order": {"agree": 3, "disagree": 0}, "mean_difference": 0.117, "mean_absolute_difference_as_percent_of_the_mean_size": 7.6, "mean_absolute_difference_in_changes_between_members_as_percent_of_their_mean_size": 18.7}, "ωB97M-V on a cluster against r²SCAN+rVV10": {"on_each_member's_sign": {"agree": 3, "disagree": 0}, "on_each_pair's_order": {"agree": 3, "disagree": 0}, "mean_difference": 0.0433, "mean_absolute_difference_as_percent_of_the_mean_size": 2.8, "mean_absolute_difference_in_changes_between_members_as_percent_of_their_mean_size": 9.4}}}, {"quantity": "the saddle's energy from the gas, in eV", "methods_and_checks": ["Plane-wave PAW DFT on slabs in VASP 6.6.1, with no zero-point terms. A learned potential proposed the structures, r²SCAN+rVV10 converged them, and any other method is a single point on those. Where 17 saddles from the same search were set against experiments, mostly for small molecules on silicon and metals, r²SCAN+rVV10's energy from the gas was off by 0.38 eV on average (70% of their mean size), and too low in 16. Against seven measured activation energies of eliminations from silanes, halodisilanes and germanes in the gas, r²SCAN+rVV10 with zero-point terms was off by 0.18 eV on average (8%), and missed our mark on the changes between like reactions (0.28 eV off, or about 100% of their mean size). On those molecules ωB97M-V (7%) and CCSD(T) (5%) met our marks. The highest step of one atom's removal didn't predict the measured activation energies of eight whole etches of Si and SiO₂, and missed our mark. Three of those, all by halogens or their atoms, had a stage for which no path to a stable product was found, and the other five were off by 0.8 eV on average (about 80%). These checks, and any counts of repeated searches, are from calculations in our DFT code, another code. The quickest 26 of 28 steps that were searched afresh in both codes had the same sort of outcome, though in one a search found only a part of the path. Their r²SCAN+rVV10 barriers and other energies differed by a mean 0.018 eV (under 2%), and by at most 0.05 eV but for two reaction energies (0.13 and 0.28 eV), whose searches probably found different products. The other 2 weren't compared. RPBE has no dispersion term, so can put a state that dispersion binds, as it does a large adsorbed molecule, far too high. The methods' agreement is therefore also counted without it. A value “on a cluster” is a hybrid's on the slab, corrected to the named method on a cluster that is cut from it, and so isn't independent of that hybrid's."], "members": [{"member": "to *Ge (a back bond)", "note": "Its own record lists a doubt.", "r²SCAN+rVV10": 0.84, "HSE06-D3(BJ)": 0.96, "rev-vdW-DF2": 0.82, "RPBE": 1.39, "ωB97M-V on a cluster": 0.97}, {"member": "to *GeH (a dimer bond)", "note": "Its own record lists a doubt.", "r²SCAN+rVV10": 0.68, "HSE06-D3(BJ)": 0.78, "rev-vdW-DF2": 0.68, "RPBE": 1.26, "ωB97M-V on a cluster": 0.78}, {"member": "to *Si (a back bond)", "note": "Its own record lists a doubt.", "r²SCAN+rVV10": 0.99, "HSE06-D3(BJ)": 1.05, "rev-vdW-DF2": 0.99, "RPBE": 1.51, "ωB97M-V on a cluster": 1.08}], "agreement": {"margin": 0.03, "all methods but RPBE and ωB97M-V on a cluster": {"on_each_member's_sign": {"agree": 3, "disagree": 0}, "on_each_pair's_order": {"agree": 3, "disagree": 0}}, "all methods": {"on_each_member's_sign": {"agree": 3, "disagree": 0}, "on_each_pair's_order": {"agree": 3, "disagree": 0}}, "HSE06-D3(BJ) against r²SCAN+rVV10": {"on_each_member's_sign": {"agree": 3, "disagree": 0}, "on_each_pair's_order": {"agree": 3, "disagree": 0}, "mean_difference": 0.0933, "mean_absolute_difference_as_percent_of_the_mean_size": 11.2, "mean_absolute_difference_in_changes_between_members_as_percent_of_their_mean_size": 19.4}, "rev-vdW-DF2 against r²SCAN+rVV10": {"on_each_member's_sign": {"agree": 3, "disagree": 0}, "on_each_pair's_order": {"agree": 3, "disagree": 0}, "mean_difference": -0.00667, "mean_absolute_difference_as_percent_of_the_mean_size": 0.8, "mean_absolute_difference_in_changes_between_members_as_percent_of_their_mean_size": 6.5}, "RPBE against r²SCAN+rVV10": {"on_each_member's_sign": {"agree": 3, "disagree": 0}, "on_each_pair's_order": {"agree": 3, "disagree": 0}, "mean_difference": 0.55, "mean_absolute_difference_as_percent_of_the_mean_size": 65.7, "mean_absolute_difference_in_changes_between_members_as_percent_of_their_mean_size": 19.4}, "ωB97M-V on a cluster against r²SCAN+rVV10": {"on_each_member's_sign": {"agree": 3, "disagree": 0}, "on_each_pair's_order": {"agree": 3, "disagree": 0}, "mean_difference": 0.107, "mean_absolute_difference_as_percent_of_the_mean_size": 12.7, "mean_absolute_difference_in_changes_between_members_as_percent_of_their_mean_size": 12.9}}}, {"quantity": "the adsorption energy, in eV", "methods_and_checks": ["Plane-wave PAW DFT on slabs in VASP 6.6.1, with no zero-point terms. A learned potential proposed the structures, r²SCAN+rVV10 converged them, and any other method is a single point on those. Where 17 saddles from the same search were set against experiments, mostly for small molecules on silicon and metals, r²SCAN+rVV10's energy from the gas was off by 0.38 eV on average (70% of their mean size), and too low in 16. Against seven measured activation energies of eliminations from silanes, halodisilanes and germanes in the gas, r²SCAN+rVV10 with zero-point terms was off by 0.18 eV on average (8%), and missed our mark on the changes between like reactions (0.28 eV off, or about 100% of their mean size). On those molecules ωB97M-V (7%) and CCSD(T) (5%) met our marks. The highest step of one atom's removal didn't predict the measured activation energies of eight whole etches of Si and SiO₂, and missed our mark. Three of those, all by halogens or their atoms, had a stage for which no path to a stable product was found, and the other five were off by 0.8 eV on average (about 80%). These checks, and any counts of repeated searches, are from calculations in our DFT code, another code. The quickest 26 of 28 steps that were searched afresh in both codes had the same sort of outcome, though in one a search found only a part of the path. Their r²SCAN+rVV10 barriers and other energies differed by a mean 0.018 eV (under 2%), and by at most 0.05 eV but for two reaction energies (0.13 and 0.28 eV), whose searches probably found different products. The other 2 weren't compared. RPBE has no dispersion term, so can put a state that dispersion binds, as it does a large adsorbed molecule, far too high. The methods' agreement is therefore also counted without it. A value “on a cluster” is a hybrid's on the slab, corrected to the named method on a cluster that is cut from it, and so isn't independent of that hybrid's."], "members": [{"member": "to *Ge (a back bond)", "note": "Its own record lists a doubt.", "r²SCAN+rVV10": -0.7, "HSE06-D3(BJ)": -0.65, "rev-vdW-DF2": -0.66, "RPBE": -0.26, "ωB97M-V on a cluster": -0.63}, {"member": "to *GeH (a dimer bond)", "note": "Its own record lists a doubt.", "r²SCAN+rVV10": -0.67, "HSE06-D3(BJ)": -0.62, "rev-vdW-DF2": -0.63, "RPBE": -0.25, "ωB97M-V on a cluster": -0.62}, {"member": "to *Si (a back bond)", "note": "Its own record lists a doubt.", "r²SCAN+rVV10": -0.69, "HSE06-D3(BJ)": -0.65, "rev-vdW-DF2": -0.65, "RPBE": -0.26, "ωB97M-V on a cluster": -0.63}], "agreement": {"margin": 0.03, "all methods but RPBE and ωB97M-V on a cluster": {"on_each_member's_sign": {"agree": 3, "disagree": 0}, "on_each_pair's_order": {"agree": 0, "disagree": 0, "too_close_to_tell": 3}}, "all methods": {"on_each_member's_sign": {"agree": 3, "disagree": 0}, "on_each_pair's_order": {"agree": 0, "disagree": 0, "too_close_to_tell": 3}}, "HSE06-D3(BJ) against r²SCAN+rVV10": {"on_each_member's_sign": {"agree": 3, "disagree": 0}, "on_each_pair's_order": {"agree": 0, "disagree": 0, "too_close_to_tell": 3}, "mean_difference": 0.0467, "mean_absolute_difference_as_percent_of_the_mean_size": 6.8, "mean_absolute_difference_in_changes_between_members_as_percent_of_their_mean_size": null}, "rev-vdW-DF2 against r²SCAN+rVV10": {"on_each_member's_sign": {"agree": 3, "disagree": 0}, "on_each_pair's_order": {"agree": 0, "disagree": 0, "too_close_to_tell": 3}, "mean_difference": 0.04, "mean_absolute_difference_as_percent_of_the_mean_size": 5.8, "mean_absolute_difference_in_changes_between_members_as_percent_of_their_mean_size": null}, "RPBE against r²SCAN+rVV10": {"on_each_member's_sign": {"agree": 3, "disagree": 0}, "on_each_pair's_order": {"agree": 0, "disagree": 0, "too_close_to_tell": 3}, "mean_difference": 0.43, "mean_absolute_difference_as_percent_of_the_mean_size": 62.6, "mean_absolute_difference_in_changes_between_members_as_percent_of_their_mean_size": null}, "ωB97M-V on a cluster against r²SCAN+rVV10": {"on_each_member's_sign": {"agree": 3, "disagree": 0}, "on_each_pair's_order": {"agree": 0, "disagree": 0, "too_close_to_tell": 3}, "mean_difference": 0.06, "mean_absolute_difference_as_percent_of_the_mean_size": 8.7, "mean_absolute_difference_in_changes_between_members_as_percent_of_their_mean_size": null}}}, {"quantity": "the reaction energy, in eV", "methods_and_checks": ["Plane-wave PAW DFT on slabs in VASP 6.6.1, with no zero-point terms. A learned potential proposed the structures, r²SCAN+rVV10 converged them, and any other method is a single point on those. Where 17 saddles from the same search were set against experiments, mostly for small molecules on silicon and metals, r²SCAN+rVV10's energy from the gas was off by 0.38 eV on average (70% of their mean size), and too low in 16. Against seven measured activation energies of eliminations from silanes, halodisilanes and germanes in the gas, r²SCAN+rVV10 with zero-point terms was off by 0.18 eV on average (8%), and missed our mark on the changes between like reactions (0.28 eV off, or about 100% of their mean size). On those molecules ωB97M-V (7%) and CCSD(T) (5%) met our marks. The highest step of one atom's removal didn't predict the measured activation energies of eight whole etches of Si and SiO₂, and missed our mark. Three of those, all by halogens or their atoms, had a stage for which no path to a stable product was found, and the other five were off by 0.8 eV on average (about 80%). These checks, and any counts of repeated searches, are from calculations in our DFT code, another code. The quickest 26 of 28 steps that were searched afresh in both codes had the same sort of outcome, though in one a search found only a part of the path. Their r²SCAN+rVV10 barriers and other energies differed by a mean 0.018 eV (under 2%), and by at most 0.05 eV but for two reaction energies (0.13 and 0.28 eV), whose searches probably found different products. The other 2 weren't compared. RPBE has no dispersion term, so can put a state that dispersion binds, as it does a large adsorbed molecule, far too high. The methods' agreement is therefore also counted without it. A value “on a cluster” is a hybrid's on the slab, corrected to the named method on a cluster that is cut from it, and so isn't independent of that hybrid's."], "members": [{"member": "to *Ge (a back bond)", "note": "Its own record lists a doubt. It's to the lowest product found. The path's own is -0.34 eV in r²SCAN+rVV10.", "r²SCAN+rVV10": -0.42, "HSE06-D3(BJ)": -0.23, "rev-vdW-DF2": -0.28, "RPBE": 0.23}, {"member": "to *GeH (a dimer bond)", "note": "Its own record lists a doubt. It's to the lowest product found. The path's own is -1.05 eV in r²SCAN+rVV10.", "r²SCAN+rVV10": -1.1, "HSE06-D3(BJ)": -0.96, "rev-vdW-DF2": -0.95, "RPBE": -0.39}, {"member": "to *Si (a back bond)", "note": "Its own record lists a doubt.", "r²SCAN+rVV10": -0.65, "HSE06-D3(BJ)": -0.45, "rev-vdW-DF2": -0.54, "RPBE": -0.05, "ωB97M-V on a cluster": -0.66}], "agreement": {"margin": 0.03, "all methods but RPBE and ωB97M-V on a cluster": {"on_each_member's_sign": {"agree": 3, "disagree": 0}, "on_each_pair's_order": {"agree": 3, "disagree": 0}}, "all methods": {"on_each_member's_sign": {"agree": 2, "disagree": 1}, "on_each_pair's_order": {"agree": 3, "disagree": 0}}, "HSE06-D3(BJ) against r²SCAN+rVV10": {"on_each_member's_sign": {"agree": 3, "disagree": 0}, "on_each_pair's_order": {"agree": 3, "disagree": 0}, "mean_difference": 0.177, "mean_absolute_difference_as_percent_of_the_mean_size": 24.4, "mean_absolute_difference_in_changes_between_members_as_percent_of_their_mean_size": 8.8}, "rev-vdW-DF2 against r²SCAN+rVV10": {"on_each_member's_sign": {"agree": 3, "disagree": 0}, "on_each_pair's_order": {"agree": 3, "disagree": 0}, "mean_difference": 0.133, "mean_absolute_difference_as_percent_of_the_mean_size": 18.4, "mean_absolute_difference_in_changes_between_members_as_percent_of_their_mean_size": 5.9}, "RPBE against r²SCAN+rVV10": {"on_each_member's_sign": {"agree": 2, "disagree": 1}, "on_each_pair's_order": {"agree": 3, "disagree": 0}, "mean_difference": 0.653, "mean_absolute_difference_as_percent_of_the_mean_size": 90.3, "mean_absolute_difference_in_changes_between_members_as_percent_of_their_mean_size": 16.2}}}]}